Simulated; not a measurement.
{"material": "amorphous Mg₀.₅Y₀.₅O₀.₉₁N₀.₂₃ on monolayer WS₂", "family": "amorphous insulators on monolayer channels", "design": {"channel": "WS2", "host": "Y", "guest": "Mg", "share": 0.5, "nitrogen": 0.2}, "what": "one periodic stack of amorphous Mg₀.₅Y₀.₅O₀.₉₁N₀.₂₃ and monolayer WS₂, with two interfaces", "formula": "Mg29W12Y29H8N13O57S24", "method": "A stack is periodic, with one perfect trigonal prismatic sheet of 12 formula units between the two faces of a film of the insulator. The film was melted and quenched alone by the learned potential PET-MAD, with every mass set to 25 u, and four hydrogens on each face, which extra anions balance (two H₂O in an oxide). Restraints kept it within 21 Å, the anions apart, and each hydrogen on an anion near its face. That potential, with D3's dispersion, laid the sheet on the film and set the stack's height. Then r²SCAN+rVV10 relaxed its atoms for up to about eight steps at Γ, and r²SCAN at one other k-point lined up the sheet and the film's middle by the potentials at their atoms. The insulator's edges are medians over 6 cells of the glass alone, which PET-MAD quenched and r²SCAN relaxed. They are from PBE0 with 1/ε∞ of exact exchange, in one snapshot of PET-MAD's zero-point and 300 K vibrations. The sheet is cut from the 2H crystal, as r²SCAN+rVV10 relaxes that. Its edges are the free sheet's in HSE06, each moved as spin–orbit coupling moves r²SCAN's. The code is our DFT code, but for the crystal, the spin–orbit shifts and the glass's ε∞, which are VASP's.", "check_against_measurements": {"summary": "This method failed its check, against 20 barriers for holes by photoemission on MoS₂ and WS₂ of one or more layers. A change of insulator was 1.31 eV off (root mean square), where 0.5 was allowed and predicting no change gives 1.28. The values were 1.0 eV off, and the worst, one each of TiO₂ and ZnO, 2.5 eV. Three changes of channel on silica were 0.95 eV off, against 0.57. Six conduction edges by internal photoemission were from 0.4 eV too low to 1.4 eV too high. These figures are from before hydrogen was tethered to the anions in the melt. The channel's gap, which the barrier for electrons subtracts, is unchecked, as are the density, the permittivity and the bonds.", "properties": {}}, "caveats": ["The barriers rest on the dipoles of the film's faces, which the potential and the assumed amount of hydrogen set, and the standard errors leave that out. The potential feels no long-range field, and nothing keeps a film unpolarised. So a stack's barriers are for the film's middle, between faces whose own can differ by 2 eV. An insulator that is grown on a sheet may meet it quite differently, and its screening of the sheet's gap isn't included.", "A stack has a gap if r²SCAN gives it over 0.3 eV at its one k-point. The others are averaged in, and the mean is unsound if they are the majority.", "By our own rule, a cell is partly crystallised if its cations' strongest Bragg peak is over half a perfect crystal's. Glassy ones have 0.15 to 0.4 of it, and some lie between.", "The hybrid's gaps of these glasses can miss those of real films by about 2 eV either way. Silica's is 9.9 eV against a measured 8.9 (Afanas'ev and Stesmans, 2000).", "The quick quench leaves defects in some films, such as molecules of water, or silicon with under four anions."], "against_photoemission": "This very pair wasn't compared. In the check's Y₂O₃ on monolayer WS₂, the barrier for holes is 1.40 eV below one group's measured value. Nitrogen moves the valence edge, and this design may miss by another amount.", "this_stack": {"electron_barrier_ev": null, "hole_barrier_ev": null, "r2scan_gap_at_one_k_point_ev": 0.109}, "mean_of_all_stacks": {"electron_barrier_ev": null, "hole_barrier_ev": null, "percent_with_a_gap": 31.25}, "partly_crystallised": false, "strongest_bragg_peak_of_the_cations": 0.38, "closest_pair_across_without_hydrogen": {"atoms": "S–O", "angstrom": 2.88}, "hydrogens_on_no_anion": 0, "oxygens_with_two_or_more_hydrogens": 0, "quench_ps": 15.3, "structure_from_learned_potential": {"lattice_angstrom": [[10.97, 0.0, 0.0], [-5.485, 9.5, 0.0], [0.0, 0.0, 26.992]], "sites_fractional": [["W", 0.1479, 0.6589, 0.0525], ["S", 0.8156, 0.3265, 0.994], ["S", 0.8156, 0.3257, 0.11], ["W", 0.3176, 0.9941, 0.0523], ["S", 0.9825, 0.6595, 0.9941], ["S", 0.982, 0.6605, 0.1102], ["W", 0.1477, 0.1579, 0.051], ["S", 0.8128, 0.824, 0.995], ["S", 0.8175, 0.8284, 0.11], ["W", 0.3137, 0.4932, 0.053], ["S", 0.9816, 0.159, 0.9937], ["S", 0.9828, 0.1594, 0.1093], ["W", 0.4824, 0.8265, 0.0536], ["S", 0.1495, 0.4936, 0.9944], ["S", 0.1471, 0.4922, 0.1105], ["W", 0.483, 0.3268, 0.0517], ["S", 0.1516, 0.9912, 0.9945], ["S", 0.1494, 0.9936, 0.1095], ["W", 0.6482, 0.659, 0.0536], ["S", 0.3161, 0.3284, 0.9941], ["S", 0.3123, 0.3235, 0.1079], ["W", 0.8157, 0.9932, 0.0519], ["S", 0.4805, 0.6589, 0.9973], ["S", 0.4813, 0.6591, 0.1116], ["W", 0.6491, 0.1603, 0.0518], ["S", 0.3169, 0.8262, 0.995], ["S", 0.3147, 0.8267, 0.1103], ["W", 0.816, 0.4931, 0.0524], ["S", 0.483, 0.1605, 0.9936], ["S", 0.4831, 0.1614, 0.1097], ["W", 0.9825, 0.8255, 0.0519], ["S", 0.6493, 0.4947, 0.9947], ["S", 0.6488, 0.4918, 0.1108], ["W", 0.982, 0.3262, 0.0518], ["S", 0.6466, 0.9911, 0.9945], ["S", 0.6509, 0.9949, 0.1102], ["Mg", 0.1895, 0.5334, 0.3212], ["O", 0.3026, 0.8246, 0.5581], ["Y", 0.7498, 0.8828, 0.603], ["Mg", 0.7879, 0.9883, 0.8045], ["Mg", 0.2339, 0.9172, 0.7344], ["N", 0.5049, 0.6105, 0.741], ["O", 0.2971, 0.8123, 0.8672], ["O", 0.4302, 0.616, 0.3867], ["O", 0.8567, 0.07, 0.3679], ["Y", 0.4813, 0.235, 0.6882], ["O", 0.0852, 0.086, 0.2865], ["Y", 0.1802, 0.9198, 0.8817], ["Mg", 0.0062, 0.4365, 0.6206], ["O", 0.4252, 0.3692, 0.2101], ["O", 0.5305, 0.8041, 0.5961], ["Y", 0.4033, 0.8626, 0.6498], ["N", 0.2736, 0.7517, 0.7408], ["O", 0.0927, 0.9968, 0.7577], ["Y", 0.9184, 0.4487, 0.3988], ["Y", 0.1043, 0.0744, 0.6766], ["O", 0.2137, 0.3641, 0.3383], ["Mg", 0.8897, 0.4324, 0.2821], ["O", 0.0144, 0.4907, 0.8103], ["O", 0.7897, 0.7488, 0.6515], ["O", 0.9391, 0.577, 0.6369], ["O", 0.9416, 0.3344, 0.3292], ["Y", 0.6388, 0.4828, 0.2405], ["O", 0.3598, 0.6733, 0.2842], ["N", 0.1579, 0.9046, 0.6627], ["Y", 0.2691, 0.2846, 0.2718], ["Mg", 0.6612, 0.1447, 0.2338], ["Mg", 0.8148, 0.4539, 0.6958], ["Mg", 0.179, 0.6856, 0.8115], ["O", 0.3924, 0.1056, 0.7566], ["O", 0.9717, 0.2932, 0.4375], ["Y", 0.2986, 0.4697, 0.7079], ["Y", 0.5174, 0.8991, 0.881], ["N", 0.6614, 0.1469, 0.5056], ["O", 0.8785, 0.0537, 0.5425], ["O", 0.6857, 0.2423, 0.3989], ["O", 0.1804, 0.3446, 0.773], ["O", 0.4437, 0.087, 0.6279], ["Y", 0.4118, 0.3995, 0.378], ["Y", 0.2408, 0.9908, 0.5815], ["N", 0.8016, 0.0511, 0.8788], ["Mg", 0.5194, 0.1835, 0.3519], ["O", 0.978, 0.4004, 0.6994], ["Y", 0.7559, 0.5698, 0.5982], ["N", 0.2425, 0.5975, 0.4887], ["O", 0.1824, 0.1453, 0.6013], ["Y", 0.7907, 0.1596, 0.6849], ["O", 0.9603, 0.831, 0.3397], ["Mg", 0.0612, 0.7104, 0.329], ["O", 0.3826, 0.1757, 0.4096], ["Y", 0.7355, 0.0965, 0.4366], ["O", 0.3003, 0.2656, 0.7024], ["Mg", 0.5036, 0.6562, 0.3154], ["Y", 0.5629, 0.269, 0.4634], ["N", 0.6432, 0.4218, 0.5351], ["Y", 0.933, 0.9325, 0.4938], ["O", 0.6916, 0.803, 0.3342], ["O", 0.0823, 0.0364, 0.4239], ["Mg", 0.7762, 0.1412, 0.3202], ["Mg", 0.2462, 0.0305, 0.4607], ["O", 0.7921, 0.2666, 0.6106], ["Y", 0.7355, 0.6022, 0.4817], ["O", 0.3719, 0.2099, 0.3163], ["O", 0.6111, 0.469, 0.4193], ["Mg", 0.0394, 0.1827, 0.5851], ["O", 0.5772, 0.1209, 0.8565], ["Mg", 0.6038, 0.7806, 0.4079], ["N", 0.2365, 0.5789, 0.6414], ["Mg", 0.789, 0.8567, 0.8905], ["N", 0.5498, 0.5, 0.311], ["Mg", 0.1206, 0.6122, 0.6947], ["Y", 0.1261, 0.7178, 0.4945], ["Y", 0.3318, 0.6386, 0.5656], ["O", 0.5789, 0.0835, 0.3074], ["O", 0.5373, 0.8934, 0.4381], ["O", 0.2765, 0.8682, 0.4466], ["O", 0.994, 0.9463, 0.8994], ["O", 0.915, 0.5805, 0.4602], ["O", 0.0391, 0.3478, 0.558], ["O", 0.1025, 0.9048, 0.5157], ["O", 0.0772, 0.5905, 0.2702], ["O", 0.6324, 0.448, 0.6615], ["O", 0.3045, 0.1397, 0.8596], ["O", 0.0357, 0.7551, 0.8305], ["Mg", 0.9606, 0.7446, 0.674], ["Y", 0.4049, 0.8859, 0.2803], ["Mg", 0.0003, 0.3395, 0.7707], ["Y", 0.5848, 0.0887, 0.7752], ["Mg", 0.6711, 0.6177, 0.7048], ["Mg", 0.0301, 0.2513, 0.3713], ["Y", 0.5934, 0.2217, 0.5719], ["O", 0.7947, 0.7524, 0.5475], ["O", 0.7856, 0.0688, 0.2543], ["N", 0.7773, 0.791, 0.4363], ["Mg", 0.0998, 0.4012, 0.4899], ["O", 0.7933, 0.8146, 0.8171], ["Mg", 0.4828, 0.7873, 0.7455], ["N", 0.8559, 0.6313, 0.7397], ["Mg", 0.9013, 0.9293, 0.3869], ["Mg", 0.8359, 0.2073, 0.5462], ["O", 0.5773, 0.892, 0.8058], ["Y", 0.1847, 0.0263, 0.3489], ["Mg", 0.4479, 0.9487, 0.4948], ["O", 0.3956, 0.1089, 0.5151], ["O", 0.6794, 0.2721, 0.724], ["O", 0.2389, 0.8837, 0.3182], ["Y", 0.7452, 0.6352, 0.3598], ["Y", 0.8581, 0.9303, 0.2776], ["N", 0.5751, 0.7228, 0.8898], ["Y", 0.2526, 0.1946, 0.7866], ["O", 0.7277, 0.3469, 0.2405], ["O", 0.1361, 0.6126, 0.3763], ["O", 0.8638, 0.5418, 0.3343], ["N", 0.583, 0.9639, 0.6993], ["Mg", 0.3171, 0.7028, 0.4207], ["O", 0.6206, 0.4422, 0.8381], ["O", 0.9189, 0.0815, 0.6453], ["O", 0.4759, 0.9996, 0.2099], ["Y", 0.586, 0.622, 0.8185], ["Y", 0.8524, 0.5358, 0.8133], ["O", 0.7818, 0.7248, 0.2298], ["O", 0.8332, 0.1516, 0.7661], ["Mg", 0.5102, 0.2501, 0.8646], ["Mg", 0.9458, 0.8178, 0.7816], ["H", 0.1267, 0.6208, 0.2394], ["H", 0.8098, 0.7482, 0.1955], ["H", 0.4022, 0.3453, 0.1756], ["H", 0.4434, 0.9649, 0.1771], ["H", 0.7593, 0.1152, 0.8749], ["H", 0.0271, 0.0327, 0.9175], ["H", 0.5286, 0.65, 0.9169], ["H", 0.8895, 0.1128, 0.899]]}, "structure_after_r2scan": {"lattice_angstrom": [[10.97, 0.0, 0.0], [-5.485, 9.5, 0.0], [0.0, 0.0, 26.992]], "sites_fractional": [["W", 0.1247, 0.608, 0.0537], ["S", 0.7915, 0.2748, 0.9946], ["S", 0.7908, 0.2749, 0.1113], ["W", 0.2932, 0.9419, 0.0538], ["S", 0.9592, 0.6079, 0.9946], ["S", 0.9571, 0.6084, 0.1111], ["W", 0.1245, 0.1071, 0.0525], ["S", 0.79, 0.7736, 0.9946], ["S", 0.7923, 0.7761, 0.1103], ["W", 0.29, 0.4411, 0.0542], ["S", 0.9584, 0.1101, 0.9953], ["S", 0.9578, 0.1072, 0.1108], ["W", 0.4577, 0.7739, 0.054], ["S", 0.1248, 0.442, 0.9955], ["S", 0.1231, 0.441, 0.1121], ["W", 0.4577, 0.276, 0.0525], ["S", 0.1291, 0.9406, 0.9952], ["S", 0.1244, 0.9409, 0.1111], ["W", 0.624, 0.6083, 0.0532], ["S", 0.2906, 0.2762, 0.9948], ["S", 0.2887, 0.2721, 0.1106], ["W", 0.7912, 0.9417, 0.0522], ["S", 0.4552, 0.6064, 0.9966], ["S", 0.4582, 0.6076, 0.1123], ["W", 0.6249, 0.1092, 0.0529], ["S", 0.2922, 0.7744, 0.9958], ["S", 0.2912, 0.7745, 0.1122], ["W", 0.7918, 0.4415, 0.0527], ["S", 0.4577, 0.1083, 0.9946], ["S", 0.459, 0.1119, 0.1106], ["W", 0.9585, 0.7747, 0.0524], ["S", 0.625, 0.4425, 0.9945], ["S", 0.6262, 0.4424, 0.1107], ["W", 0.9575, 0.2753, 0.0534], ["S", 0.6217, 0.9402, 0.9949], ["S", 0.6267, 0.9426, 0.1108], ["Mg", 0.234, 0.5643, 0.3289], ["O", 0.3067, 0.8387, 0.5579], ["Y", 0.7543, 0.8982, 0.6021], ["Mg", 0.7868, 0.0004, 0.8038], ["Mg", 0.2376, 0.9323, 0.7352], ["N", 0.507, 0.6272, 0.7409], ["O", 0.292, 0.824, 0.8703], ["O", 0.4263, 0.6334, 0.3794], ["O", 0.866, 0.0798, 0.3665], ["Y", 0.4843, 0.2487, 0.6884], ["O", 0.0993, 0.0975, 0.2842], ["Y", 0.1773, 0.9352, 0.8761], ["Mg", 0.0104, 0.4532, 0.6201], ["O", 0.4476, 0.3709, 0.2097], ["O", 0.5351, 0.8201, 0.5962], ["Y", 0.4085, 0.88, 0.648], ["N", 0.2701, 0.7639, 0.7439], ["O", 0.0941, 0.0126, 0.759], ["Y", 0.9254, 0.4592, 0.3962], ["Y", 0.1066, 0.0879, 0.6761], ["O", 0.2227, 0.3739, 0.3363], ["Mg", 0.9157, 0.4466, 0.2794], ["O", 0.0079, 0.4991, 0.8127], ["O", 0.7923, 0.7645, 0.6511], ["O", 0.9422, 0.5924, 0.6362], ["O", 0.942, 0.3402, 0.3299], ["Y", 0.6601, 0.4931, 0.2451], ["O", 0.381, 0.6927, 0.2792], ["N", 0.1624, 0.9199, 0.6634], ["Y", 0.2799, 0.2951, 0.2698], ["Mg", 0.6759, 0.1576, 0.2342], ["Mg", 0.8172, 0.4693, 0.6946], ["Mg", 0.1734, 0.6936, 0.8126], ["O", 0.3962, 0.1229, 0.7581], ["O", 0.9791, 0.3077, 0.4366], ["Y", 0.3016, 0.4842, 0.7067], ["Y", 0.5133, 0.9124, 0.8798], ["N", 0.6642, 0.159, 0.505], ["O", 0.8823, 0.0702, 0.5422], ["O", 0.6929, 0.2552, 0.3992], ["O", 0.1827, 0.3633, 0.7723], ["O", 0.4468, 0.1025, 0.6274], ["Y", 0.4194, 0.411, 0.3767], ["Y", 0.2429, 0.003, 0.5814], ["N", 0.8049, 0.0658, 0.8793], ["Mg", 0.529, 0.1975, 0.352], ["O", 0.9801, 0.4163, 0.6994], ["Y", 0.7579, 0.5847, 0.5974], ["N", 0.2494, 0.6137, 0.4879], ["O", 0.1824, 0.1565, 0.6006], ["Y", 0.7937, 0.1756, 0.6846], ["O", 0.9735, 0.8466, 0.3408], ["Mg", 0.0755, 0.7223, 0.3277], ["O", 0.3915, 0.1916, 0.4092], ["Y", 0.7423, 0.1078, 0.4373], ["O", 0.3027, 0.2799, 0.702], ["Mg", 0.5225, 0.6714, 0.3107], ["Y", 0.5715, 0.2854, 0.4628], ["N", 0.6488, 0.4387, 0.5344], ["Y", 0.9396, 0.9492, 0.4945], ["O", 0.7039, 0.8134, 0.3342], ["O", 0.0918, 0.0535, 0.4243], ["Mg", 0.7826, 0.1501, 0.3203], ["Mg", 0.2538, 0.0477, 0.4609], ["O", 0.7932, 0.2811, 0.6109], ["Y", 0.7413, 0.6197, 0.4809], ["O", 0.3817, 0.2232, 0.3157], ["O", 0.616, 0.4865, 0.419], ["Mg", 0.042, 0.199, 0.5852], ["O", 0.5736, 0.1326, 0.8574], ["Mg", 0.607, 0.7927, 0.4045], ["N", 0.2393, 0.5921, 0.6413], ["Mg", 0.7901, 0.8708, 0.8903], ["N", 0.5624, 0.5115, 0.3116], ["Mg", 0.1251, 0.6293, 0.6945], ["Y", 0.1297, 0.7321, 0.4926], ["Y", 0.336, 0.6536, 0.5655], ["O", 0.5879, 0.1007, 0.3059], ["O", 0.5404, 0.9067, 0.4352], ["O", 0.2831, 0.8857, 0.4462], ["O", 0.9906, 0.9477, 0.9056], ["O", 0.9196, 0.5999, 0.4553], ["O", 0.0428, 0.3644, 0.5577], ["O", 0.1072, 0.9164, 0.5153], ["O", 0.1049, 0.6037, 0.2715], ["O", 0.6331, 0.4606, 0.6607], ["O", 0.3005, 0.1585, 0.8589], ["O", 0.0316, 0.7659, 0.8296], ["Mg", 0.9633, 0.7595, 0.6731], ["Y", 0.4167, 0.9018, 0.2796], ["Mg", 0.0014, 0.3553, 0.7706], ["Y", 0.5891, 0.1057, 0.7746], ["Mg", 0.673, 0.6319, 0.7041], ["Mg", 0.0378, 0.263, 0.3702], ["Y", 0.5941, 0.2365, 0.5711], ["O", 0.8007, 0.7685, 0.5475], ["O", 0.7937, 0.0765, 0.2541], ["N", 0.7801, 0.8108, 0.4379], ["Mg", 0.1064, 0.4154, 0.4892], ["O", 0.7941, 0.8276, 0.8178], ["Mg", 0.4774, 0.801, 0.7455], ["N", 0.8568, 0.6461, 0.7386], ["Mg", 0.9108, 0.9421, 0.3882], ["Mg", 0.8391, 0.2244, 0.5459], ["O", 0.576, 0.9021, 0.8063], ["Y", 0.1952, 0.0398, 0.3493], ["Mg", 0.4532, 0.9639, 0.4947], ["O", 0.401, 0.1258, 0.5155], ["O", 0.6838, 0.2917, 0.726], ["O", 0.2524, 0.898, 0.3184], ["Y", 0.7593, 0.648, 0.3602], ["Y", 0.8721, 0.9437, 0.279], ["N", 0.5769, 0.7399, 0.8938], ["Y", 0.2543, 0.2145, 0.785], ["O", 0.7518, 0.36, 0.2369], ["O", 0.1448, 0.6275, 0.3772], ["O", 0.8737, 0.5556, 0.3282], ["N", 0.5811, 0.9833, 0.7006], ["Mg", 0.3272, 0.7276, 0.4208], ["O", 0.615, 0.4577, 0.8358], ["O", 0.921, 0.0971, 0.6456], ["O", 0.4936, 0.0102, 0.2074], ["Y", 0.5835, 0.6397, 0.8183], ["Y", 0.8465, 0.5459, 0.8109], ["O", 0.7932, 0.7341, 0.2327], ["O", 0.8351, 0.1647, 0.7659], ["Mg", 0.5059, 0.2627, 0.8596], ["Mg", 0.9444, 0.8301, 0.78], ["H", 0.1782, 0.6313, 0.2473], ["H", 0.8323, 0.7567, 0.1997], ["H", 0.4377, 0.3077, 0.1833], ["H", 0.4887, 0.9557, 0.1789], ["H", 0.761, 0.1288, 0.8761], ["H", 0.0278, 0.0403, 0.9198], ["H", 0.5251, 0.6569, 0.9171], ["H", 0.9017, 0.1345, 0.893]]}, "definitions": "The barrier for holes is the channel's valence edge less the insulator's, and that for electrons is the insulator's conduction edge less the channel's. By our own rule, the glass's valence edge passes over one filled level for every 20 anions, which in oxides usually puts it 0.2 to 0.7 eV under the highest, and with nitrogen can put it further. Its conduction edge passes over up to as many empty levels that are spread over fewer than ten atoms.", "notes_on_the_results": {"why_null": "Most of this design's stacks have no gap, so charge can cross their interfaces and pin the line-up. The mean barriers are left null, as are those of each stack with no gap."}, "run_times": ["r²SCAN and HSE06 on the channel in our DFT code, 2 runs (3 to 12 atoms): 22 to 28 s each on 16 vCPUs (AMD EPYC, Intel Xeon).", "melt, quench and vibrations of the glass with PET-MAD, 6 runs (111 atoms): 2,197 to 2,276 s each on 4 vCPUs (AMD EPYC).", "r²SCAN relaxation of the glass in our DFT code, 6 runs (111 atoms): 124 to 615 s each on 16 vCPUs (AMD EPYC, Intel Xeon).", "levels of the glass in our DFT code, once with HSE06 and twice with dielectric-dependent PBE0, 6 runs (111 atoms): 266 to 409 s each on 16 vCPUs (AMD EPYC).", "melt and quench of the film with PET-MAD, 16 runs (136 atoms): 1,553 to 2,861 s each on 4 vCPUs (AMD EPYC).", "relaxation of the sheet on the film with PET-MAD and D3, 16 runs (172 atoms): 192 to 574 s each on 4 vCPUs (AMD EPYC, Intel Xeon).", "r²SCAN+rVV10 relaxation of the stack in our DFT code, 16 runs (172 atoms): 74 to 234 s each on 16 vCPUs (AMD EPYC)."]}